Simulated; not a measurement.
{"formula": "C15H11FN2O3S", "space_group": "P-1", "property": "Bader charges", "method": {"name": "r²SCAN+rVV10, with Bader's analysis of the density", "program": "our DFT code", "known_error": "In our tests on over 100 crystals, our DFT code's and VASP's mean charges of an element differed by 0.01 e in the median, and by about 0.3 e at most, in perchlorates, where our DFT code's match a calculation with all the electrons."}, "notes": ["Sites are numbered by element in the order of the structure's list, and are given only where an element's atoms differ by 0.05 e or more.", "A Bader charge is not an oxidation state: in a salt it's usually smaller, and in an alloy it also counts how the atoms share the space.", "Our own script averages the atoms' charges, and gives any maximum of the density on a bond between two like atoms of a non-metal or metalloid to those atoms.", "The remaining notes are on the crystal's structure and ground state.", "In a crystal of molecules, the gap in r²SCAN+rVV10 was typically 35 to 45% narrower than by G₀W₀ in our tests."], "structure": {"cell": {"a": 7.589, "b": 8.01, "c": 11.313, "alpha": 86.56, "beta": 77.49, "gamma": 79.48}, "sites": [["C", "2i", 0.0005, 0.1601, 0.3585], ["C", "2i", 0.0698, 0.8605, 0.2991], ["C", "2i", 0.0932, 0.1228, 0.7387], ["C", "2i", 0.1198, 0.9995, 0.3458], ["C", "2i", 0.1656, 0.8294, 0.6812], ["C", "2i", 0.1972, 0.2792, 0.4436], ["C", "2i", 0.2119, 0.9657, 0.7286], ["C", "2i", 0.2888, 0.9879, 0.383], ["C", "2i", 0.2945, 0.3049, 0.1011], ["C", "2i", 0.3283, 0.1254, 0.4296], ["C", "2i", 0.323, 0.72, 0.9663], ["C", "2i", 0.397, 0.2187, -0.0006], ["C", "2i", 0.3863, 0.3804, 0.1707], ["C", "2i", 0.4239, 0.6331, 0.8634], ["C", "2i", 0.4145, 0.7956, 0.0361], ["H", "2i", 0.132, 0.23, 0.774], ["H", "2i", 0.1388, 0.5154, 0.5225], ["H", "2i", 0.1619, 0.7391, 0.2949], ["H", "2i", 0.1469, 0.316, 0.1233], ["H", "2i", 0.1757, 0.7272, 0.9917], ["H", "2i", 0.3423, 0.9515, 0.7555], ["H", "2i", 0.3475, 0.3936, 0.5306], ["H", "2i", 0.3116, 0.4506, 0.2502], ["H", "2i", 0.342, 0.8643, 0.1168], ["H", "2i", 0.3845, 0.8683, 0.3723], ["H", "2i", 0.4569, 0.1223, 0.4573], ["O", "2i", 0.1311, 0.5261, 0.8374], ["O", "2i", 0.2944, 0.6782, 0.661], ["O", "2i", 0.4319, 0.3985, 0.7111], ["N", "2i", 0.0389, 0.296, 0.4078], ["N", "2i", 0.2388, 0.4141, 0.4906], ["S", "2i", 0.3112, 0.5418, 0.7712], ["F", "2i", 0.3085, 0.1468, 0.9311]], "relaxed_in": "r²SCAN+rVV10", "starting_structure": "a measured one from the Crystallography Open Database"}, "values": {"mean_charges_e": {"C": 0.15, "H": 0.16, "O": -1.33, "N": -1.31, "S": 3.21, "F": -0.69}, "charges_of_unlike_sites_e": {"C1": 0.56, "C2": -0.04, "C3": -0.01, "C4": -0.01, "C5": 0.39, "C6": 1.16, "C7": -0.01, "C8": -0.04, "C9": 0.03, "C10": -0.03, "C11": 0.01, "C12": 0.48, "C13": 0.0, "C14": -0.2, "C15": 0.03, "H1": 0.09, "H2": 0.5, "H3": 0.06, "H4": 0.14, "H5": 0.11, "H6": 0.08, "H7": 0.44, "H8": 0.11, "H9": 0.1, "H10": 0.09, "H11": 0.06, "O1": -1.37, "O2": -1.23, "O3": -1.38}, "mean_basin_volumes_Å3": {"C": 10.1, "H": 5.8, "O": 16.9, "N": 16.0, "S": 5.5, "F": 15.4}}, "ground_state": {"method": "r²SCAN+rVV10", "program": "our DFT code", "energy_above_hull_meV_per_atom": 273, "magnetic_order": "none"}, "notes_on_the_results": {"notes": ["The basins leave out 3% of the cell, where the density is under 0.001 electrons per bohr³.", "The remaining notes are on the crystal's structure and ground state.", "Its volume ends 7% smaller than in the measured structure from which it began. The calculation leaves out thermal and zero-point expansion."]}, "run_times": {"this_property": ["Our DFT code, r²SCAN+rVV10 single point with Bader charges (66 atoms, 75 k-points): 36 s on 16 vCPUs (AMD EPYC)."]}}